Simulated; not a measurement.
{"subject": "A step of wet etching: the Si–H bond of SiH₂(GeH₃)–H, attacked in water by NH₂O⁻, with 3 further water molecules", "context": "The cluster is a free molecule that stands for one site of SiGe, with no lattice to hold it. The etchant is met in alkalis with hydroxylamine. Clusters and etchants are crossed systematically, so this needn't be a workable etch, and one step's rate isn't a film's etch rate.", "cluster_smiles": "[GeH3][SiH2:1][H:2]", "etchant_smiles": "[O-:3]N", "numbered_atoms": "1 is the centre, 2 leaves it, and 3 or an atom like it attacks. Protons on N, O, S and halogens are free to move, so the names are of the starting forms.", "total_charge": -1, "method": {"search": "A learned potential (OrbMol-v2), with a correction for the solvent that we fitted to DFT, searched at random for the complexes, intermediates and saddles, with protons passing directly or by way of the other molecules. It kept only paths on which the named etchant breaks the named bond, though a water may bind the centre too, and which leave the cluster's other bonds whole. So an attack by another of the molecules, on another bond or on a capping group may be faster. Most of that search ran on a quicker network that we taught to copy the potential, which then refined the lowest. All structures are closed shells, so no path by way of radicals, or of the solid's own electrons and holes, was searched.", "structures_and_vibrations": "B3LYP-D4 in PySCF, in a C-PCM continuum of water with SMD's radii (but at least 2 Å for metals), then converged the lowest candidates, followed each saddle downhill to both its ends by relaxations in short steps, and gave the vibrations, by differences of its forces. Its basis is def2-SVP on H to F, and def2-TZVP on heavier atoms without the main groups' f functions, with diffuse functions on N, chalcogens and halogens. Every structure, vibration and energy here is from DFT or beyond. ", "energies": "Final energies are single points by PySCF, in the def2-TZVPD basis with density fitting, in SMD's continuum of water at 25 °C, with SMD18's radii for Br and I and at least 2 Å for each metal. Elements past Kr have def2's scalar-relativistic core potentials, and there is no other relativity, no spin–orbit coupling and no counterpoise correction. The second continuum is C-PCM, with 1.2 times the van der Waals radii (1.32 Å for H, and at least 2.4 Å for metals) and no surface tensions. The values in a vacuum are on the same structures. There most ions with two or more negative charges don't bind their last electrons, which only the basis holds in. CCSD(T) is a composite estimate of its basis limit in a vacuum, with ωB97M-V's solvation energy added: Hartree–Fock in quadruple zeta, MP2's correlation extrapolated from triple and quadruple zeta (both by PySCF), and Psi4's DLPNO-CCSD(T) less its local MP2 in triple zeta, with its normal cut-offs, but for a tight one on pairs and looser ones on triples. The bases are jun-cc-pV(n+d)Z for H, B to F and Al to Cl, cc-pwCVnZ for the d block, and aug-cc-pwCVnZ less its highest diffuse shell for the heavier p block, with core potentials from Cu on. The d block's outer cores and the heavier p block's d shells are correlated, and other cores are frozen. On 14 small reactions of ours, the local approximation was 0.014 eV (0.6% of their mean size) from canonical CCSD(T) on average, and at most 0.04 eV (3%), and bound every complex a little too weakly.", "charges_and_bond_orders": "Charges, Wiberg's bond orders (both in intrinsic atomic orbitals) and frontier levels are ωB97M-V's in SMD. Atoms are numbered by their lines in that point's own structure, and angles are in degrees.", "free_energies": "A free energy adds to each method's energy the zero-point and thermal terms of a rigid rotor and harmonic oscillator, with Grimme's free-rotor entropy for soft modes, at 1 mol/L. Each state is the lowest arrangement that was found for it, with no symmetry number or entropy of conformers, so values are for one bond. Changes of conformer and of hydrogen bonds, the moves of protons away from an intermediate's centre or within the reactants' and products' complexes, and a metal's uptake of water are all taken to be fast.", "barriers_and_rates": "The barrier is the largest rise in free energy along the path, from the separate reactants, their complex, or any intermediate that is reached before that rise's top. B3LYP-D4, with estimated thermal terms, judges which minima off the path are so reached. But where such a minimum seemed deep enough to raise the barrier, and its way in lay within about 30 kJ/mol of that top, ωB97M-V at 25 °C settles it for all methods. Every method's barrier is along the path that is lowest by ωB97M-V, which needn't be its own lowest. Rates are Eyring's, with no tunnelling or recrossing. The continuum is that of pure water at 25 °C at every temperature, which is a rough stand-in for a hot or concentrated bath, and its own entropy is counted in the energy. Bringing molecules together costs a gas's entropy here, so a barrier from the separate reactants probably grows too fast with temperature, by roughly 15 kJ/mol in 100 K, and these rates give no reliable activation energy."}, "known_errors": "These calculations missed their check against measurements, in every method. On 31 measured rates of molecules in water, ωB97M-V's barriers are 13 kJ/mol (17%) off on average, which is over a hundredfold in rate. It orders 49 of 53 clearly different pairs of molecules' rates rightly, but its differences are about as far off as the measured ones are large. Against 19 etch rates of Si, Ge and their compounds, each taken as one site's barrier, it's 27 kJ/mol (30%) off, and orders only 16 of 21 clear pairs rightly, so it doesn't predict selectivities. Its 22 activation energies are 30 kJ/mol (51%) too low on average. No molecule tested an oxidation, fluoride's attack on Si, or any bond of Si or Ge but Si–O, and nothing tested HfO₂, ZrO₂, a low-k film or any III–V compound but AlN. For Si–Si and Si–H bonds, ωB97M-V's barriers are 4 kJ/mol (5%) off on average against five etch rates of silicon, in baths with no oxidant. In our own tests, three new searches in place of the one, with an earlier and less thorough way of following them up, moved 102 barriers by 4 kJ/mol (6%) on average, 13 of them by over 10, and by at most 26. Converging and vibrating the structures again in a triple-zeta basis on every atom moved 21 smaller cases' barriers by 1.2 kJ/mol (1.4%) on average, and by at most 4. The forces leave out the grid's response. Adding it, on a finer grid, moved 34 structures' free energies by 0.3 kJ/mol on average (0.4% of a typical barrier), and by at most 3.", "separate_reactants": {"about": "The zero of every level is the cluster alone at 1 mol/L, and the etchant together with its waters at 1 mol/L, each in the continuum. The etchant's waters are arranged as in a further search, for forms with fewer hydrogen bonds, whose softer vibrations lower the free energy. ", "cluster": {"centre": "Si1", "centre's_charge": 0.43, "centre's_neighbours": [{"atoms": "Si1–H3", "group": "H, which leaves", "length_ang": 1.486, "bond_order": 0.96, "charge": -0.13}, {"atoms": "Si1–Ge2", "group": "GeH₃", "length_ang": 2.39, "bond_order": 1.01, "charge": 0.23, "angle_from_the_leaving_atom": 110}, {"atoms": "Si1–H4", "group": "H", "length_ang": 1.486, "bond_order": 0.96, "charge": -0.13, "angle_from_the_leaving_atom": 109}, {"atoms": "Si1–H5", "group": "H", "length_ang": 1.486, "bond_order": 0.96, "charge": -0.13, "angle_from_the_leaving_atom": 109}], "highest_filled_eV": -10.049, "lowest_empty_eV": 1.314}, "etchant_with_its_waters": {"molecules": "H₂NO⁻ + 3 H₂O", "highest_filled_eV": -8.154, "imaginary_modes_counted_as_real_per_cm": ["20i"]}}, "mechanism": "associative: the centre takes a new group, and the bond breaks afterwards", "lowest_path_found": [{"point": "the reactants' complex", "molecules": "GeSiH₆ + H₂NO⁻ + 3 H₂O", "free_energy_at_25_C_kJ_per_mol": {"ωB97M-V": 36.6, "PBE0-D3(BJ)": 35.6, "r²SCAN-D4": 34.8, "LC-ωPBE-D3(BJ)": 37.0, "CCSD(T)": 40.4, "ωB97M-V in C-PCM": 47.7}, "energy_without_thermal_terms_by_ωB97M-V_kJ_per_mol": -25.8, "centre": "Si2", "centre's_charge": 0.42, "centre's_neighbours": [{"atoms": "Si2–H3", "group": "H, which leaves", "length_ang": 1.488, "bond_order": 0.96, "charge": -0.13}, {"atoms": "Si2–Ge1", "group": "GeH₃", "length_ang": 2.389, "bond_order": 1.01, "charge": 0.22, "angle_from_the_leaving_atom": 110}, {"atoms": "Si2–H12", "group": "H", "length_ang": 1.483, "bond_order": 0.96, "charge": -0.13, "angle_from_the_leaving_atom": 108}, {"atoms": "Si2–H13", "group": "H", "length_ang": 1.486, "bond_order": 0.96, "charge": -0.13, "angle_from_the_leaving_atom": 108}]}, {"point": "saddle 1", "what": "Between the two ends of its descents, Si2–O4 forms.", "unstable_mode_per_cm": "25i", "that_mode_mostly_changes": ["Si2–O4"], "free_energy_at_25_C_kJ_per_mol": {"ωB97M-V": 37.8, "PBE0-D3(BJ)": 38.7, "r²SCAN-D4": 36.5, "LC-ωPBE-D3(BJ)": 41.3, "CCSD(T)": 42.7, "ωB97M-V in C-PCM": 39.9}, "energy_without_thermal_terms_by_ωB97M-V_kJ_per_mol": -26.9, "centre": "Si2", "centre's_charge": 0.46, "centre's_neighbours": [{"atoms": "Si2–H3", "group": "H, which leaves", "length_ang": 1.482, "bond_order": 0.96, "charge": -0.14}, {"atoms": "Si2–Ge1", "group": "GeH₃", "length_ang": 2.382, "bond_order": 0.99, "charge": 0.21, "angle_from_the_leaving_atom": 115}, {"atoms": "Si2–O4", "group": "O(N)", "length_ang": 2.662, "bond_order": 0.09, "charge": -0.65, "hydrogen_bonds_accepted": 2, "angle_from_the_leaving_atom": 77}, {"atoms": "Si2–H12", "group": "H", "length_ang": 1.504, "bond_order": 0.9, "charge": -0.18, "angle_from_the_leaving_atom": 104}, {"atoms": "Si2–H13", "group": "H", "length_ang": 1.484, "bond_order": 0.95, "charge": -0.15, "angle_from_the_leaving_atom": 112}]}, {"point": "intermediate 1", "what": "an adduct", "molecules": "GeSiH₈NO⁻ + 3 H₂O", "free_energy_at_25_C_kJ_per_mol": {"ωB97M-V": 13.7, "PBE0-D3(BJ)": 13.2, "r²SCAN-D4": 13.6, "LC-ωPBE-D3(BJ)": 24.7, "CCSD(T)": 14.6, "ωB97M-V in C-PCM": 4.0}, "energy_without_thermal_terms_by_ωB97M-V_kJ_per_mol": -51.4, "centre": "Si2", "centre's_charge": 0.69, "centre's_neighbours": [{"atoms": "Si2–H3", "group": "H, which leaves", "length_ang": 1.496, "bond_order": 0.89, "charge": -0.2}, {"atoms": "Si2–Ge1", "group": "GeH₃", "length_ang": 2.56, "bond_order": 0.73, "charge": -0.01, "angle_from_the_leaving_atom": 90}, {"atoms": "Si2–O4", "group": "O(N)", "length_ang": 1.856, "bond_order": 0.42, "charge": -0.64, "hydrogen_bonds_accepted": 1, "angle_from_the_leaving_atom": 92}, {"atoms": "Si2–H12", "group": "H", "length_ang": 1.496, "bond_order": 0.89, "charge": -0.2, "angle_from_the_leaving_atom": 116}, {"atoms": "Si2–H13", "group": "H", "length_ang": 1.493, "bond_order": 0.88, "charge": -0.19, "angle_from_the_leaving_atom": 122}]}, {"point": "saddle 2", "what": "Between the two ends of its descents, Si2–H3 breaks and H20 moves from O8 to H3.", "unstable_mode_per_cm": "708i", "that_mode_mostly_changes": ["O8–H20", "H3–H20"], "free_energy_at_25_C_kJ_per_mol": {"ωB97M-V": 79.1, "PBE0-D3(BJ)": 75.2, "r²SCAN-D4": 67.1, "LC-ωPBE-D3(BJ)": 82.8, "CCSD(T)": 90.3, "ωB97M-V in C-PCM": 75.3}, "energy_without_thermal_terms_by_ωB97M-V_kJ_per_mol": 19.6, "centre": "Si2", "centre's_charge": 0.79, "centre's_neighbours": [{"atoms": "Si2–H3", "group": "H₂, which leaves", "length_ang": 2.086, "bond_order": 0.19, "charge": -0.27}, {"atoms": "Si2–Ge1", "group": "GeH₃", "length_ang": 2.388, "bond_order": 0.96, "charge": 0.17, "angle_from_the_leaving_atom": 78}, {"atoms": "Si2–O4", "group": "O(N)", "length_ang": 1.73, "bond_order": 0.59, "charge": -0.68, "hydrogen_bonds_accepted": 0, "angle_from_the_leaving_atom": 174}, {"atoms": "Si2–H12", "group": "H", "length_ang": 1.481, "bond_order": 0.92, "charge": -0.15, "angle_from_the_leaving_atom": 77}, {"atoms": "Si2–H13", "group": "H", "length_ang": 1.48, "bond_order": 0.91, "charge": -0.17, "angle_from_the_leaving_atom": 80}], "other_changing_bonds": [{"atoms": "H3–H20", "length_ang": 0.936, "bond_order": 0.56}, {"atoms": "O8–H20", "length_ang": 1.355, "bond_order": 0.32}]}, {"point": "the products' complex", "molecules": "GeSiH₈NO₂⁻ + H₂ + 2 H₂O", "free_energy_at_25_C_kJ_per_mol": {"ωB97M-V": -48.8, "PBE0-D3(BJ)": -35.6, "r²SCAN-D4": -46.0, "LC-ωPBE-D3(BJ)": -39.8, "CCSD(T)": -44.6, "ωB97M-V in C-PCM": -52.0}, "energy_without_thermal_terms_by_ωB97M-V_kJ_per_mol": -98.9, "centre": "Si2", "centre's_charge": 0.95, "centre's_neighbours": [{"atoms": "Si2–H3", "group": "H₂, which leaves", "length_ang": 3.6, "bond_order": 0, "charge": -0.01}, {"atoms": "Si2–Ge1", "group": "GeH₃", "length_ang": 2.42, "bond_order": 0.89, "charge": 0.08}, {"atoms": "Si2–O4", "group": "O(N)", "length_ang": 1.882, "bond_order": 0.45, "charge": -0.63, "hydrogen_bonds_accepted": 1}, {"atoms": "Si2–O8", "group": "OH", "length_ang": 1.784, "bond_order": 0.54, "charge": -0.98, "hydrogen_bonds_accepted": 0}, {"atoms": "Si2–H12", "group": "H", "length_ang": 1.493, "bond_order": 0.87, "charge": -0.21}, {"atoms": "Si2–H13", "group": "H", "length_ang": 1.502, "bond_order": 0.86, "charge": -0.23}]}], "barrier": {"at_25_C_kJ_per_mol": {"ωB97M-V": 79.1, "PBE0-D3(BJ)": 75.2, "r²SCAN-D4": 67.1, "LC-ωPBE-D3(BJ)": 82.8, "CCSD(T)": 90.3, "ωB97M-V in C-PCM": 75.3}, "range_over_the_methods_kJ_per_mol": 23.2, "that_range_as_percent_of_ωB97M-V's_barrier": 29, "by_ωB97M-V_it_runs": "from the separate reactants to saddle 2", "its_parts_by_ωB97M-V_kJ_per_mol": {"energy_in_a_vacuum": -12.0, "the_continuum": 31.7, "zero_point_energy": 3.4, "thermal_enthalpy": -3.9, "minus_T_times_entropy": 60.0}, "the_same_rise_by_the_structures'_B3LYP-D4_kJ_per_mol": 86.5}, "rates": [{"celsius": 25, "barrier_by_ωB97M-V_kJ_per_mol": 79.1, "log10_of_the_rate_per_second_with_1_mol_per_L_of_etchant": {"ωB97M-V": -1.1, "PBE0-D3(BJ)": -0.4, "r²SCAN-D4": 1.0, "LC-ωPBE-D3(BJ)": -1.7, "CCSD(T)": -3.0, "ωB97M-V in C-PCM": -0.4}, "log10_of_the_dilute_rate_constant_from_the_separate_reactants_by_ωB97M-V_L_per_mol_s": -1.1}, {"celsius": 80, "barrier_by_ωB97M-V_kJ_per_mol": 89.7, "log10_of_the_rate_per_second_with_1_mol_per_L_of_etchant": {"ωB97M-V": -0.4, "PBE0-D3(BJ)": 0.2, "r²SCAN-D4": 1.4, "LC-ωPBE-D3(BJ)": -1.0, "CCSD(T)": -2.1, "ωB97M-V in C-PCM": 0.2}}], "net_reaction": {"about": "That bond's reaction with the neutral reagent, between separate molecules in the continuum with no explicit water, each at 1 mol/L but for water, which is pure. Against eight measured equilibria, ωB97M-V's net reactions are 28 kJ/mol (109%) too favourable for the four in which HF replaces a borate's OH, and 6 (47%) off on average for the rest.", "smiles": "NO + [SiH3][GeH3] >> NO[SiH2][GeH3] + [H][H]", "free_energy_at_25_C_kJ_per_mol": {"ωB97M-V": -40.8, "PBE0-D3(BJ)": -32.2, "r²SCAN-D4": -44.9, "LC-ωPBE-D3(BJ)": -35.4, "CCSD(T)": -41.2, "ωB97M-V in C-PCM": -45.5}, "energy_without_thermal_terms_by_ωB97M-V_kJ_per_mol": -40.5}, "other_saddles_or_held_points": {"about": "These are the structures' own B3LYP-D4 energies, with no thermal terms, above the reactants' complex. None is on the paths above.", "list": [{"between": ["intermediate 1", "an intermediate with the bond broken and a new group on the centre"], "is_a_saddle": false, "energy_kJ_per_mol": 65.1, "changing_bonds_ang": ["Si–H 3.02"]}, {"between": ["the products' complex", "an intermediate with the bond broken and a new group on the centre"], "is_a_saddle": true, "energy_kJ_per_mol": 65.9, "changing_bonds_ang": ["H–H 1.07", "O–H 1.19"]}]}, "starts_in_the_search": 9647, "doubts": ["Some of these results are doubtful; see the notes after them."], "series": ["Si–H, with H or GeH₃ on the centre, in which what changes is the number of GeH₃ groups on the centre", "Si(GeH₃)–H, with H or OH on the centre, in which what changes is the number of OH groups on the centre", "Si(GeH₃)–H, with H or F on the centre, in which what changes is the number of F groups on the centre", "SiH₂(GeH₃)–H with each etchant"], "structures_ang": {"the separate cluster": ["Si -0.064 -1.006 -0.659", "Ge 0.063 0.990 0.649", "H -1.444 -1.201 -1.174", "H 0.865 -0.924 -1.816", "H 0.305 -2.189 0.162", "H -0.323 2.220 -0.197", "H 1.495 1.201 1.182", "H -0.896 0.911 1.854"], "the reactants' complex": ["Ge -1.141 1.133 1.351", "Si -1.511 -1.087 2.153", "H -1.190 -1.150 3.604", "O 0.536 -0.666 -1.371", "N 0.698 0.583 -2.050", "O 2.233 -0.813 0.552", "O -1.928 -1.368 -1.588", "O 3.174 1.329 -1.181", "H 0.359 1.489 1.360", "H -1.677 1.319 -0.082", "H -1.874 2.142 2.263", "H -0.665 -2.075 1.442", "H -2.938 -1.462 1.976", "H -0.076 1.196 -1.764", "H 0.545 0.413 -3.050", "H 1.533 -0.746 -0.202", "H 1.847 -0.318 1.289", "H -2.429 -0.654 -1.168", "H -0.944 -1.090 -1.482", "H 3.178 0.669 -0.461", "H 2.269 1.156 -1.591"], "saddle 1": ["Ge 0.167 -2.429 -0.728", "Si 1.371 -1.466 1.089", "H 0.547 -1.151 2.281", "O -0.182 0.523 0.240", "N 0.418 1.745 0.667", "O -1.114 0.809 -2.147", "O 0.051 3.350 -1.522", "O -2.176 0.011 1.798", "H 0.382 -3.961 -0.816", "H 0.631 -1.837 -2.077", "H -1.352 -2.192 -0.613", "H 2.307 -2.541 1.568", "H 2.280 -0.353 0.722", "H 1.398 1.534 0.897", "H -0.009 2.002 1.565", "H -0.636 0.167 -2.693", "H -0.733 0.678 -1.201", "H 0.237 2.871 -0.655", "H -0.377 2.637 -2.036", "H -1.833 -0.590 2.475", "H -1.378 0.192 1.187"], "intermediate 1": ["Ge 3.535 2.299 -0.510", "Si 1.540 0.712 -0.270", "H 0.631 1.763 -0.824", "O 0.121 -0.450 0.005", "N -0.636 -0.778 -1.154", "O -3.520 -1.580 1.785", "O -2.485 -2.704 -0.553", "O -1.526 0.374 1.951", "H 3.847 2.847 -1.953", "H 4.953 1.754 -0.093", "H 3.493 3.644 0.310", "H 2.149 -0.216 -1.273", "H 1.798 0.586 1.196", "H 0.025 -1.128 -1.860", "H -1.012 0.098 -1.540", "H -2.848 -0.874 1.915", "H -3.222 -2.024 0.957", "H -3.114 -2.738 -1.289", "H -1.823 -1.985 -0.807", "H -1.008 0.338 2.769", "H -0.899 0.062 1.238"], "saddle 2": ["Ge 1.839 -0.631 -0.557", "Si 0.515 1.350 -0.708", "H -0.163 0.268 -2.357", "O 1.122 2.382 0.541", "N 0.919 1.834 1.853", "O -2.205 -1.498 0.533", "O -0.357 -0.672 2.454", "O -1.690 -1.408 -2.024", "H 2.708 -0.786 -1.827", "H 0.988 -1.911 -0.432", "H 2.811 -0.604 0.649", "H 0.817 2.260 -1.837", "H -0.915 1.214 -0.351", "H 1.851 1.789 2.276", "H 0.414 2.560 2.372", "H -2.450 -2.416 0.719", "H -2.015 -1.470 -0.467", "H 0.050 0.182 2.171", "H -0.974 -0.928 1.730", "H -0.797 -0.408 -2.223", "H -2.471 -1.107 -2.513"], "the products' complex": ["Ge -0.446 -1.624 -1.041", "Si -1.515 0.510 -0.642", "H 1.550 0.550 -2.529", "O -0.345 0.888 0.783", "N 0.996 1.219 0.456", "O 2.098 0.876 2.970", "O -0.249 -0.899 2.770", "O -2.789 0.232 -1.859", "H 0.974 -1.822 -0.437", "H -0.312 -1.998 -2.544", "H -1.295 -2.774 -0.430", "H -2.561 0.564 0.423", "H -0.932 1.696 -1.355", "H 0.966 2.076 -0.111", "H 1.360 0.490 -0.172", "H 0.001 -1.740 2.360", "H 1.811 1.107 2.041", "H -0.315 -0.257 2.007", "H 1.448 0.189 3.209", "H 2.015 0.509 -3.130", "H -2.458 0.208 -2.769"]}, "notes_on_the_results": {"doubts": ["For saddle 1: the surface is so flat that the vibrations don't confirm it as a saddle."]}, "run_times": ["search by a learned potential (OrbMol-v2) plus a model of solvation, 3 runs (11 to 21 atoms): 64 to 986 s each on 16 vCPUs (AMD EPYC).", "convergence of saddles, with the descents to their ends, by B3LYP-D4 in C-PCM water, in PySCF, 4 runs (21 atoms): 379 to 795 s each on 8 vCPUs (AMD EPYC, Intel Xeon).", "relaxation of the lowest candidates by B3LYP-D4 in C-PCM water, in PySCF, 3 runs (21 atoms): 235 to 479 s each on 8 vCPUs (AMD EPYC).", "vibrations by B3LYP-D4 in C-PCM water, in PySCF, 5 runs (21 atoms): 270 to 776 s each on 16 vCPUs (AMD EPYC, Intel Xeon).", "def2-TZVPD single points in PySCF, in four functionals in SMD water, and in ωB97M-V also in C-PCM and a vacuum, 12 runs (2 to 21 atoms): 5 to 501 s each on 4 vCPUs (AMD EPYC, Intel Xeon).", "search by a learned potential (OrbMol-v2) plus a model of solvation, 3 runs (2 to 8 atoms): 13 to 72 s each on 4 vCPUs (AMD EPYC).", "relaxation of the lowest candidates by B3LYP-D4 in C-PCM water, in PySCF, 5 runs (2 to 13 atoms): 12 to 147 s each on 4 vCPUs (AMD EPYC).", "vibrations by B3LYP-D4 in C-PCM water, in PySCF, 5 runs (2 to 13 atoms): 4 to 199 s each on 4 vCPUs (AMD EPYC)."]}